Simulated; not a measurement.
{"formula": "Ag2HgSnS4", "space_group": "Pmn2_1", "property": "Seebeck coefficient against doping and temperature", "of": {"carriers": "holes"}, "method": {"name": "Boltzmann equation at a constant relaxation time, on r²SCAN's bands with spin–orbit coupling and without rVV10", "program": "The DFT code and BoltzTraP2 26.3.1", "known_error": "In our tests on 18 doped crystals with gaps under 1 eV in r²SCAN, it missed 76 measured coefficients by 24 μV/K in the median, and nine in ten by under 100. Our checks add no k-points between the lines that a note describes, so a value can occasionally be off by several times what they show, above all where many bands cross near an edge, as in a supercell."}, "notes": ["The undoped values hang on the gap, and the coefficient above all on the assumption that electrons and holes have the same relaxation time. At 300 K they hold only for a perfect crystal, since a real one's defects can outnumber so few carriers.", "Each mass is that of one parabolic band with as many holes and the same conductivity or Seebeck coefficient. Those are of the holes alone, and count the undoped crystal's own among them.", "The values without an axis are for grains of all orientations side by side.", "While one sign of carrier conducts, the coefficient depends on how the relaxation time changes with energy, and not on its length. The second set of values has scattering in proportion to the density of states, which in doped crystals missed measurements by more, nearly always falling short, and sometimes had the wrong sign.", "Doping only moves the Fermi level in the static crystal's bands, which is crude at 10²¹ per cm³. Phonon drag and polarons are left out, and whether the crystal can be so doped or so heated isn't calculated.", "The remaining notes are on the crystal's structure and ground state.", "r²SCAN+rVV10 puts Cu's and Ag's filled d levels too high, so such a compound's gap is typically 0.6 to 1.1 eV too narrow, and can close."], "caution": "Some of these results are doubtful; see the notes after them.", "values": {"net_doping_per_cm3": [1e+18, 1e+19, 1e+20, 1e+21], "seebeck_coefficient_microvolt_per_K": {"300 K": [480, 287, 127, 66], "600 K": [null, 402, 236, 121], "900 K": [-166, 128, 307, 159]}, "seebeck_coefficient_with_scattering_by_density_of_states_microvolt_per_K": {"300 K": [404, null, null, 14], "600 K": [-366, null, 133, 33], "900 K": [-205, -272, null, 59]}, "seebeck_coefficient_by_axis_microvolt_per_K": {"a": {"300 K": [null, null, 113, 61], "600 K": [null, 390, 219, 114], "900 K": [-103, 223, 294, 150]}, "b": {"300 K": [515, 320, 145, 70], "600 K": [-125, 405, 249, 128], "900 K": [-218, -2, 313, 169]}, "c": {"300 K": [523, 329, 160, 72], "600 K": [-71, 434, 273, 129], "900 K": [-194, 72, 332, 171]}}, "conductivity_over_relaxation_time_1e18_per_ohm_m_s": {"300 K": [0.037, 0.36, 2.8, 18], "600 K": [0.061, 0.25, 2.3, 17], "900 K": [0.52, 0.38, 2.0, 16]}, "conductivity_over_relaxation_time_by_axis_1e18_per_ohm_m_s": {"a": {"300 K": [null, null, 5.5, 29], "600 K": [0.089, 0.48, 4.2, 28], "900 K": [0.59, 0.55, 3.4, 26]}, "b": {"300 K": [0.014, 0.14, 1.3, 8.9], "600 K": [0.043, 0.12, 1.1, 9.0], "900 K": [0.46, 0.26, 0.99, 8.6]}, "c": {"300 K": [0.016, 0.16, 1.6, 16], "600 K": [0.052, 0.16, 1.6, 15], "900 K": [0.52, 0.33, 1.5, 14]}}, "undoped_seebeck_coefficient_microvolt_per_K": {"300 K": -482, "600 K": -261, "900 K": -184}, "undoped_seebeck_coefficient_with_scattering_by_density_of_states_microvolt_per_K": {"300 K": -620, "600 K": -299, "900 K": -193}, "undoped_seebeck_coefficient_by_axis_microvolt_per_K": {"a": {"300 K": null, "600 K": null, "900 K": -132}, "b": {"300 K": null, "600 K": -313, "900 K": -223}, "c": {"300 K": null, "600 K": -300, "900 K": -205}}, "undoped_conductivity_over_relaxation_time_1e18_per_ohm_m_s": {"300 K": null, "600 K": 0.099, "900 K": 0.59}, "undoped_conductivity_over_relaxation_time_by_axis_1e18_per_ohm_m_s": {"a": {"300 K": null, "600 K": null, "900 K": 0.65}, "b": {"300 K": null, "600 K": 0.087, "900 K": 0.52}, "c": {"300 K": null, "600 K": 0.098, "900 K": 0.59}}, "undoped_carriers_of_each_sign_per_cm3": {"300 K": 3100000000000000.0, "600 K": 4.1e+17, "900 K": 2.9e+18}, "fermi_level_below_the_valence_band_top_eV": {"300 K": [-0.08, -0.02, 0.06, 0.22], "600 K": [-0.23, -0.12, 0.01, 0.2], "900 K": [-0.33, -0.24, -0.06, 0.17]}, "conductivity_mass_in_electron_masses": {"300 K": [0.76, 0.79, 1.0, 1.6], "600 K": [1.1, 1.1, 1.2, 1.6], "900 K": [1.4, 1.4, 1.5, 1.7]}, "seebeck_mass_in_electron_masses": {"300 K": [0.9, 0.92, 1.0, 2.3], "600 K": [null, 1.3, 1.4, 2.3], "900 K": [1.7, 1.7, 1.8, 2.2]}, "highest_power_factor_over_relaxation_time_1e10_W_per_m_K2_s": {"300 K": 7.8, "600 K": null, "900 K": 41}, "doping_at_that_power_factor_per_cm3": {"300 K": 1e+21, "600 K": null, "900 K": 1e+21}, "seebeck_coefficient_at_that_power_factor_microvolt_per_K": {"300 K": 66, "600 K": null, "900 K": 159}, "with_a_coefficient_of_at_least_100_microvolt_per_K": {"highest_power_factor_over_relaxation_time_1e10_W_per_m_K2_s": {"300 K": 4.5}, "doping_at_that_power_factor_per_cm3": {"300 K": 9e+19}, "seebeck_coefficient_at_that_power_factor_microvolt_per_K": {"300 K": 133}}, "gap_of_these_bands_eV": 0.37}, "structure": {"cell": {"a": 8.003, "b": 7.174, "c": 6.772}, "sites": [["Ag", "4b", 0.2545, 0.1692, 0], ["Hg", "2a", 0, 0.647, 0.0154], ["Sn", "2a", 0, 0.3323, 0.5142], ["S", "2a", 0, 0.3208, 0.158], ["S", "2a", 0, 0.6474, 0.6361], ["S", "4b", 0.243, 0.1636, 0.6296]], "relaxed_in": "r²SCAN+rVV10", "starting_structure": "a calculated one from the Materials Project"}, "ground_state": {"method": "r²SCAN+rVV10", "program": "dft", "energy_above_hull_meV_per_atom": 17, "magnetic_order": "none"}, "notes_on_the_results": {"notes": ["The undoped crystal's own electrons and holes change the coefficient by 10 μV/K or more up to 10¹⁹ per cm³ at 600 K and up to 10¹⁹ at 900 K, and the second set's often at heavier doping and lower temperature too. Those values, of which some even have their sign reversed, hang on the gap, and on giving electrons and holes the same relaxation time. r²SCAN usually makes a gap too narrow.", "The bands have a gap of 0.37 eV, against a gap of 0.39 eV without spin–orbit coupling.", "Within 0.3 eV of their top, the valence bands have maxima at Γ (one valley), at Γ (one valley, 0.15 eV lower), at Γ (one valley, 0.20 eV lower) and at Γ (one valley, 0.26 eV lower).", "The sums count the calculated bands' states within 1.2 eV of the band edges, with BoltzTraP2's limit on the Fermi function's argument (fd._FD_XMAX) set to 60. For the second set, our script finds the mean squared velocity at each energy in bins of 0.005 meV, on up to eight randomly shifted k-meshes.", "BoltzTraP2 interpolated the bands from 526 k-points that symmetry leaves distinct, and misses further points near the edges by about 1 meV. The crystal's lattice planes lie up to 8.0 Å apart, so each k-point near a band edge was put on a line of 12 across the zone, at right angles to those planes. As a check, the sums were repeated with lines of half as many, and with a Fourier series that is smoother from one line to the next, each time with other random shifts. That changes the given tables of Seebeck coefficients and conductivities by 5% or less, with a coefficient's size taken as at least 86 μV/K and at most 500. Any that it changes by over 5%, or doesn't give, is null, as is an axis's coefficient wherever its conductivity is. So is any mass or power factor that rests on one, or itself changes by over 10%, or whose best doping isn't settled.", "The highest power factor is sought among the dopings of 10¹⁷ to 10²¹ per cm³ that give the coefficient the carriers' own sign, and leave the Fermi level within 0.5 eV of the gap. At 300 and 900 K it is still rising at one of those limits. At 300 K its coefficient is under 100 μV/K in size, so the carriers' own conduction of heat would leave a poor thermoelectric."]}, "run_times": {"this_property": ["r²SCAN single point, 2 runs (16 atoms): 19 s (36 k-points) and 35 s (96 k-points) on 4 vCPUs (AMD EPYC).", "r²SCAN single point with band energies (16 atoms, 72 k-points, bands at 93 k-points): 33 s on 16 vCPUs (AMD EPYC).", "r²SCAN single point with band energies (16 atoms, 72 k-points, bands at 4 k-points): 27 s on 4 vCPUs (AMD EPYC).", "r²SCAN+SOC single point with band energies, 4 runs (16 atoms, 54 k-points): from 40 s (bands at 21 k-points) to 82 s (bands at 65 k-points) on 16 vCPUs (AMD EPYC), summing to 3.6 min.", "r²SCAN+SOC single point with band energies, 2 runs (16 atoms, 54 k-points, bands at 202 k-points): 6.8 to 8.0 min each on 16 vCPUs (Intel Xeon).", "BoltzTraP2, band interpolation and Boltzmann transport, 3 runs (16 atoms, 18 bands): from 16 s (526 irreducible k-points) to 29 s (385 irreducible k-points) on 4 vCPUs (AMD EPYC), summing to 64 s.", "BoltzTraP2, band interpolation and search for valleys (16 atoms, 18 bands, 128 irreducible k-points): 6 s on 4 vCPUs (AMD EPYC).", "Together these used 5.2 vCPU-hours."]}}